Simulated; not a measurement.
{"formula": "KLiYF5", "space_group": "P2_1/c", "property": "relaxed structure and formation energy", "method": {"name": "r²SCAN", "program": "dft", "known_error": "On oxides and halides in our tests, it missed measured formation enthalpies by 0.07 eV per atom and volumes by 1% on average. Its competing phases and elements may have used any of our builds. Put on one zero, their energies agreed within 0.13 meV per atom in nine of ten, but about one magnetic run in fifty ended in another state."}, "notes": ["A learned potential took the relaxation's first steps, and DFT finished it. No distortion of lower symmetry was looked for, except any that an order of spins or orbitals brings, so the crystal may be unstable against one.", "The hull is built from a list of measured and predicted phases of these elements, in the same method. Most of those were relaxed by a learned potential and then loosely by DFT, which in a few left the potential's cell as it was.", "In our tests the cohesive energies of 22 transition metals missed by 0.4 eV per atom on average, and a compound carries its elements' errors in proportion.", "A label such as K1 counts that element's sites, in the structure's order.", "The formation energy is relative to bcc K, bcc Li, hcp Y (ferromagnetic in r²SCAN, unlike the real metal; the moments lower that metal by about 40 meV per Y atom) and F₂ molecules.", "The relaxed crystal is itself among the listed phases, one from the Materials Project.", "The gap of a halide in r²SCAN is typically 25 to 35% too narrow, by our tests."], "structure": {"cell": {"a": 6.381, "b": 23.691, "c": 6.307, "beta": 113.35}, "sites": [["K", "4e", 0.1573, 0.2009, 0.4595], ["K", "4e", 0.2567, 0.0495, 0.5444], ["Li", "4e", 0.2198, 0.5021, 0.5546], ["Li", "4e", 0.352, 0.7496, 0.9633], ["Y", "4e", 0.1065, 0.6259, 0.6827], ["Y", "4e", 0.4715, 0.626, 0.3178], ["F", "4e", 0.0177, 0.5316, 0.6903], ["F", "4e", 0.0855, 0.7137, 0.7861], ["F", "4e", 0.1223, 0.6113, 0.0486], ["F", "4e", 0.1625, 0.1226, 0.1731], ["F", "4e", 0.2565, 0.6776, 0.4678], ["F", "4e", 0.2586, 0.1327, 0.8269], ["F", "4e", 0.3236, 0.5726, 0.5375], ["F", "4e", 0.46, 0.6379, 0.9524], ["F", "4e", 0.4651, 0.0371, 0.2482], ["F", "4e", 0.4876, 0.2222, 0.2279]], "relaxed_in": "r²SCAN", "before_relaxation": {"source": "a calculated one from the Materials Project", "space_group": "P2_1/c", "cell": {"a": 6.484, "b": 24.14, "c": 6.43, "beta": 113.59}, "sites": [["K", "4e", 0.1667, 0.2006, 0.4669], ["K", "4e", 0.2564, 0.0498, 0.5406], ["Li", "4e", 0.2204, 0.5022, 0.5515], ["Li", "4e", 0.3426, 0.7498, 0.9631], ["Y", "4e", 0.1022, 0.6259, 0.6805], ["Y", "4e", 0.4661, 0.6258, 0.3162], ["F", "4e", 0.0187, 0.5323, 0.6899], ["F", "4e", 0.0771, 0.7134, 0.7788], ["F", "4e", 0.1175, 0.6123, 0.0452], ["F", "4e", 0.1681, 0.1243, 0.1729], ["F", "4e", 0.2557, 0.677, 0.4704], ["F", "4e", 0.2631, 0.1312, 0.8304], ["F", "4e", 0.3147, 0.5733, 0.5308], ["F", "4e", 0.4546, 0.6366, 0.9522], ["F", "4e", 0.4673, 0.0374, 0.2444], ["F", "4e", 0.497, 0.2211, 0.2313]]}}, "values": {"formation_energy_eV_per_atom": -3.81, "energy_above_hull_meV_per_atom": 0, "cohesive_energy_eV_per_atom": 5.18, "band_gap_eV": 8.07, "gap_is_direct": true, "least_direct_gap_eV": 8.07, "density_g_per_cm3": 3.49, "volume_Å3_per_atom": 13.68, "magnetic_order": "none", "dimensions_of_bonding": 3, "is_polar": false, "nearest_neighbours_Å": {"Li–F": 1.81, "Y–F": 2.2, "K–F": 2.6}, "neighbours": {"K1 and K2": "9 F at 2.60 to 3.04 Å", "Li1": "4 F (2 at 1.81, 1 at 1.86 and 1 at 1.94 Å) [LiF₄, with angles of 91 to 123°]", "Li2": "5 F (4 at 1.83 to 1.98 and 1 at 2.74 Å) [1 more F at 3.25 Å]", "Y1 and Y2": "8 F at 2.20 to 2.33 Å", "F1 and F10": "2 Li at 1.86 to 1.98 Å (87 to 108° apart), 1 Y at 2.31 to 2.32 Å and 2 K at 2.79 to 3.04 Å", "F2 and F9": "1 Li at 1.81 to 1.83 Å, 1 Y at 2.20 to 2.21 Å and 2 K at 2.64 to 2.70 Å", "F3, F4 and F6": "2 Y at 2.22 to 2.31 Å (112 to 113° apart) and 2 K at 2.60 to 2.78 Å", "F5 and F7": "1 Li at 1.81 to 1.83 Å, 2 Y at 2.30 to 2.33 Å and 1 K at 2.97 to 2.98 Å", "F8": "2 Y at 2.24 and 2.29 Å (112° apart), 2 K at 2.72 and 2.76 Å and 1 Li at 2.74 Å"}, "shortest_distances_of_other_pairs_Å": {"Li–Li": 2.61, "K–Li": 3.19, "Li–Y": 3.2, "K–K": 3.64, "Y–Y": 3.75, "K–Y": 3.75}, "lowest_mixture_of_other_formulas": [{"formula": "KYF4", "space_group": "Pnma", "share_of_atoms": 0.75, "formation_energy_eV_per_atom": -4.022, "structure_is_by_analogy": true}, {"formula": "LiF", "space_group": "Fm-3m", "share_of_atoms": 0.25, "formation_energy_eV_per_atom": -3.171, "structure_is_from": "the Materials Project"}], "energy_above_that_mixture_meV_per_atom": 0}, "notes_on_the_results": {"notes": ["Through its 4 F, Li1 shares edges with 1 Li and 1 Y, and corners with 3 Y. Through its 5 F, Li2 shares edges with 3 Y, and corners with 2 Li (Li–F–Li 108°) and 1 Y. Through its 8 F, each Y shares edges with 2 Li and 3 Y, and corners with 2 Li. That count leaves out K.", "Another structure of this formula, a measured one (COD 1534671) in space group P2_1/c too, lies 2 meV per atom below the crystal, which counts as a tie, and has nearly the same volume.", "No moments survive from a start with parallel spins.", "The band gap is direct, at Γ. The valence bands are as high at a point near k = (0.13, 0.08, 0.14), to within 0.01 eV. Here k is in the reciprocal axes of the conventional cell."]}, "run_times": {"relaxation_and_ground_state": ["The learned potential PET-MAD, first guess at the structure, which DFT may not use (64 atoms): 16 s on 4 vCPUs (AMD EPYC).", "r²SCAN single point, 2 runs (64 atoms): 26 s (48 k-points) and 52 s (15 k-points, spin-polarised) on 16 vCPUs.", "r²SCAN relaxation (64 atoms, 15 k-points, 4 steps): 21 s on 16 vCPUs (Intel Xeon).", "r²SCAN single point with band energies, 3 runs (64 atoms, 15 k-points): from 27 s (bands at 10 k-points) to 65 s (bands at 52 k-points) on 16 vCPUs (Intel Xeon), summing to 2.1 min.", "Together these used 62 vCPU-minutes."]}}